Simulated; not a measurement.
{"formula": "NiIn3", "space_group": "Cmcm", "property": "relaxed structure and formation energy", "method": {"name": "r²SCAN", "program": "dft", "known_error": "On alloys and other crystals with few anions or none in our tests, it missed measured formation enthalpies by 0.05 eV per atom and volumes by 1.5% on average. Its competing phases and elements may have used any of our builds. Put on one zero, their energies agreed within 0.13 meV per atom in nine of ten, but about one magnetic run in fifty ended in another state."}, "notes": ["The hull is built from a list of measured and predicted phases of these elements, in the same method. Most of those were relaxed by a learned potential and then loosely by DFT, which in a few left the potential's cell as it was.", "In our tests the cohesive energies of 22 transition metals missed by 0.4 eV per atom on average, and a compound carries its elements' errors in proportion.", "The states at the Fermi level are averaged over about 0.1 eV.", "A label such as In1 counts that element's sites, in the structure's order.", "The formation energy is relative to ferromagnetic fcc Ni and tetragonal In."], "structure": {"cell": {"a": 4.006, "b": 9.605, "c": 8.327}, "sites": [["Ni", "4c", 0, 0.2227, 0.25], ["In", "4c", 0, 0.9389, 0.25], ["In", "8f", 0, 0.3545, 0.5512]], "relaxed_in": "r²SCAN", "before_relaxation": {"source": "a calculated one from the Alexandria database", "space_group": "P2_1/m", "cell": {"a": 3.98, "b": 8.411, "c": 5.284, "beta": 109.28}, "sites": [["Ni", "2e", 0.2202, 0.25, 0.4529], ["In", "2e", 0.9501, 0.25, 0.8819], ["In", "4f", 0.3514, 0.5507, 0.712]]}}, "values": {"formation_energy_eV_per_atom": -0.083, "energy_above_hull_meV_per_atom": 70, "cohesive_energy_eV_per_atom": 3.05, "band_gap_eV": 0.0, "states_at_fermi_level_per_eV_per_atom": 0.31, "unenhanced_sommerfeld_coefficient_mJ_per_K2_per_mol_of_atoms": 0.74, "density_g_per_cm3": 8.36, "volume_Å3_per_atom": 20.02, "magnetic_order": "none", "dimensions_of_bonding": 3, "is_polar": false, "nearest_neighbours_Å": {"Ni–In": 2.7}, "neighbours": {"Ni": "9 In at 2.70 to 2.88 Å", "In1": "3 Ni (1 at 2.73 and 2 at 2.88 Å) and 10 In (6 at 3.27 and 4 at 3.31 Å)", "In2": "3 Ni (2 at 2.70 and 1 at 2.81 Å) and 9 In at 2.92 to 3.31 Å"}, "lowest_mixture_of_other_formulas": [{"formula": "Ni3In7", "space_group": "Im-3m", "share_of_atoms": 0.833, "formation_energy_eV_per_atom": -0.183, "structure_is_from": "the Materials Project"}, {"formula": "In", "share_of_atoms": 0.167}], "energy_above_that_mixture_meV_per_atom": 70}, "notes_on_the_results": {"notes": ["DFT reaches this structure both by itself and after a learned potential has taken the relaxation's first steps. No distortion of lower symmetry was looked for, except any that an order of spins or orbitals brings, so the crystal may be unstable against one.", "The crystal's relaxation began in space group P2_1/m with 8 atoms in the primitive cell, and ended within 0.03 Å of the higher symmetry of space group Cmcm.", "Another structure of this formula, one built by analogy with a form of NiAl₃, in space group Pnma, lies 18 meV per atom below the crystal. That structure has a formation energy of −0.101 eV per atom and 20.0 Å³ per atom, and is listed with 16 atoms in its primitive cell. On its own mesh of k-points, that structure's gap is zero in r²SCAN.", "No lower state came from starting with parallel or opposed spins."]}, "run_times": {"relaxation_and_ground_state": ["The learned potential PET-OMat, first guess at the structure, which DFT may not use (8 atoms): 9 s on 4 vCPUs (Intel Xeon).", "r²SCAN single point, 9 runs (8 atoms): from 14 s (60 k-points, spin-polarised) to 32 s (210 k-points, spin-polarised, light settings) on 4 vCPUs (Intel Xeon), summing to 3.2 min.", "r²SCAN single point, 4 runs (16 atoms, 120 k-points, spin-polarised, light settings): 11 to 13 s each on 16 vCPUs (Intel Xeon), summing to 46 s.", "r²SCAN relaxation, 3 runs (8 atoms): from 12 s (210 k-points, 7 steps) to 21 s (560 k-points, 7 steps) on 16 vCPUs (Intel Xeon), summing to 45 s.", "r²SCAN relaxation, 2 runs (8 atoms): 24 s (90 k-points, 7 steps) and 28 s (100 k-points, 4 steps) on 4 vCPUs (Intel Xeon).", "r²SCAN single point with band energies (8 atoms, 288 k-points, bands at 420 k-points): 31 s on 16 vCPUs (Intel Xeon).", "Together these used 49 vCPU-minutes."]}}